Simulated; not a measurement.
{"step": "RhCl(PF3)2* → RhCl(PF3)* + PF3*", "covered_by": "NH*, 9 in the cell, or 5.7 a nm²", "face": "Rh(111)", "about": "Part of a network of reactions for the thermal atomic layer deposition of Rh on itself. The slab was cut from the crystal at rev-vdW-DF2's lattice (a = 3.811 Å), and is 6.6 Å thick, with its lowest 50% of atoms held. In rev-vdW-DF2's tests of this slab with Cl, CO and an adatom, a finer k-mesh than the energies' moved an energy of adsorption by up to 0.01 eV (0.6%), a wider cell (where the site was the same) by 0.04 eV (2.1%), and more held layers by 0.06 eV (3.0%), where the percentages are of those energies' mean size. The clean slab has no moment in rev-vdW-DF2, but r²SCAN+rVV10 has a magnetic state that is 3 meV an atom lower, which isn't used.", "method": "Plane-wave PAW DFT in our DFT code. rev-vdW-DF2 made the structures and vibrations, from starts that learned potentials proposed, and r²SCAN+rVV10, optB88-vdW and RPBE are single points on those structures. optB88-vdW is close kin to rev-vdW-DF2, so their agreement shows little. RPBE has no dispersion, so it binds large fragments too weakly, to the slab and to each other. A star marks what is adsorbed. Energies are electronic, with no zero-point energy unless they say so. PET-MAD ran with D3 dispersion. The slab is Rh100, with its lowest 50 atoms held, in a cell of 1.57 nm² by 25 Å, with a dipole correction. Its k-mesh is 2×2 shifted for structures and 3×3 for energies, which are extrapolated from a Gaussian smearing of 0.2 eV. Each energy had a search for lower electronic states. rev-vdW-DF2's also tested for a magnet, and the other methods have spin only where it found one. In a bond or a structure the slab's atoms are marked (s) and the layer's (l), and z is from the slab's highest atom under the layer alone. Atoms count as bonded within 1.22 times the sum of their covalent radii plus 0.1 Å, and hollows of different stacking aren't told apart. Wavenumbers are with the slab held still, so by the reduced mass the stretch of a bond to one of its atoms is too low, by up to about half where that atom is much the lighter. The layer is held still too, so the stretch of a heavy atom's bond to one of its light atoms can be several times too low. The layer's copies are spectators, and whatever the equation names is added to them. Every structure has that same count, which stay whole on the slab but are arranged anew, and its energy is taken against the layer alone, as its own search arranged it, which needn't be the lowest way. What is added can squeeze the spectators into the rest of a small cell, which can cost more than on a wide face at this coverage. Only a metal atom that is added, bare or in a complex, may bond to spectators, and not if one of its ligands is their like. Any other bond to one counts as another species, and so as another step. Whether such a layer would form, or last at a process's temperature, isn't tested here. Each reactant and product is at its lowest found, in a cell of its own with the whole layer. But RhCl(PF3)2* was sought by landing the free molecule, so a lower form may lie behind a barrier. A path may pass through such a form, and the values still count from the given one.", "the_layer_alone_in_rev-vdW-DF2": {"copies_by_their_bonds": {"N to 3 Rh": 9}}, "search": "The learned potential PET-MAD began 18 scans and 40 guesses with the bonds half made, tried tops in 64 further arrangements of the spectators, and refined the lowest. DFT tried 3 of its lowest paths, and a lower one may exist. Moves between sites, of the spectators too, are taken to be faster than the step.", "known_errors": ["Against 15 barriers of small molecules on Ru, Rh, Ir and NiAl, derived from measurements (three are those of functionals that match molecular beams, one of them RPBE), the mean absolute error was 0.41 eV (46% of the mean size) in rev-vdW-DF2, 0.50 (55%) in r²SCAN+rVV10, 0.35 (39%) in optB88-vdW and 0.16 (18%) in RPBE. On average rev-vdW-DF2 put the 7 from the gas 0.56 eV (77%) too low, the 5 splittings on the surface 0.29 eV (31%) too low and the 3 recombinations 0.28 eV (22%) too high. In rev-vdW-DF2, 29 differences between them of over 0.2 eV (0.87 on average) were 58% off, and 86% had the right sign. So rev-vdW-DF2 missed our pass mark (0.2 eV and 25%, with differences under 50% off and 85% right in sign). RPBE met it. Trends between faces are barely tested. No measured case had a halogen, a precursor or a large ligand, or was on Mo or a silicide.", "In all 26 whole reactions that were checked against tabulated enthalpies (of metal halides, carbonyls and RuO₄), all four methods put the way from the gaseous precursor to the film too far uphill, by a mean 1.6 to 1.9 eV a molecule (47% to 57% of the mean size). Their spread doesn't show this error, and how it's shared among the steps is unknown.", "That check is of clean faces. Among spectators only two values were checked, water's binding among O on Ru and CO's barrier to burning among O on Rh (with 0.44 of a layer, against the measured 0.5), and the mean absolute error was 0.18 eV (20% of the mean size) in rev-vdW-DF2, 0.33 (37%) in r²SCAN+rVV10, 0.18 (21%) in optB88-vdW and 0.27 (30%) in RPBE. These are too few for a pass.", "A lower arrangement may exist. A fragment that is no step's reactant has seldom had such a start.", "Of 161 random states and tops on covered faces, a search twice as long from another seed found one lower by over 0.1 eV for 29 (18%), by 1.12 eV at most, and only a higher one for 25. It found one for 1 of the 2 that had none.", "In 14 random cases with no spin in the narrower cells, VASP's r²SCAN+rVV10 gave the saddles' heights over their two ends within 0.008 eV of this program's on average (1.0% of their mean size), and 0.04 eV at worst."], "top_above_the_reactants_eV": {"covered": {"rev-vdW-DF2": 0.66, "r²SCAN+rVV10": 0.52, "optB88-vdW": 0.71, "RPBE": 0.92, "range": "0.40 eV, 57% of their mean size (0.19 eV without RPBE)"}, "clean": {"rev-vdW-DF2": 0.13, "r²SCAN+rVV10": 0.19, "optB88-vdW": 0.13, "RPBE": 0.08}}, "top_above_the_free_molecule_eV": {"covered": {"rev-vdW-DF2": -2.45, "r²SCAN+rVV10": -2.95, "optB88-vdW": -2.52, "RPBE": -0.29, "range": "2.66 eV, 130% of their mean size (0.50 eV without RPBE)", "signs": "agree"}, "clean": {"rev-vdW-DF2": -3.2, "r²SCAN+rVV10": -3.67, "optB88-vdW": -3.27, "RPBE": -1.4}}, "rise_of_the_top_from_the_clean_face_eV": {"rev-vdW-DF2": 0.75, "r²SCAN+rVV10": 0.72, "optB88-vdW": 0.74, "RPBE": 1.11, "range": "0.39 eV, 47% of their mean size (0.03 eV without RPBE)", "signs": "agree"}, "entrance": "PET-MAD pressed the molecule through the layer onto the slab and lifted it off in several ways, and DFT relaxed only the highest point of the lowest one or two, with the height of its centre held and springs that keep its bonds from stretching far, which can raise it. A point whose layer then moved by over 0.8 Å is passed over, so the easiest way in may be lower. It lay 3.9 Å from the slab, and at -0.46 eV against the free molecule in rev-vdW-DF2. So no clear barrier over the gas was seen, but the potential may hide one further in.", "rates": {"about": "By transition-state theory, at kT/h over the highest in free energy of the top and the two sides, with no tunnelling, diffusion or count of equivalent paths. Where two fragments meet, a constant is per site, and is to be multiplied by both coverages. The adsorbate's atoms vibrate harmonically on a rigid slab, with imaginary modes and those under 50 cm⁻¹ raised to that, which understates the entropy of what is loosely bound. They leave out the layer's own vibrations and the entropy of its arrangements. The products apart have no energy here, so no rise to them is counted.", "°C": [200, 300, 400], "forward": {"rev-vdW-DF2_zero_point_change_to_the_top_eV": -0.02, "rev-vdW-DF2_prefactor_over_the_top_at_300_°C_per_s": "8.8e+11", "log10_rate_constant_per_s": {"rev-vdW-DF2": [5.2, 6.4, 7.2], "r²SCAN+rVV10": [6.6, 7.6, 8.2], "optB88-vdW": [4.6, 5.9, 6.8], "RPBE": [2.3, 4.0, 5.2], "range": [4.3, 3.6, 3.0], "range_without_RPBE": [2.0, 1.7, 1.4]}}, "from_the_gas": {"about": "Of an ideal gas that is trapped at every collision, and then either leaves or takes this step, on 15 sites a nm². It assumes a free way to where the path begins, which may be a ready hole in the layer, so the real chance may be orders of magnitude lower.", "collisions_per_site_and_s_at_10_Pa": [4600.0, 4100.0, 3800.0], "log10_chance_per_collision_if_the_way_in_is_free": {"rev-vdW-DF2": [0.0, 0.0, 0.0], "r²SCAN+rVV10": [0.0, 0.0, 0.0], "optB88-vdW": [0.0, 0.0, 0.0], "RPBE": [-3.3, -3.7, -4.0], "range": [3.3, 3.7, 4.0], "range_without_RPBE": [0.0, 0.0, 0.0]}}}, "in_rev-vdW-DF2": {"apart": {"RhCl(PF3)2*": "Rh to 3 Rh; Cl to 1 Rh"}, "along_the_path": {"before": {"eV_against_the_top_on_the_structures_mesh": -0.1, "parting_Rh1–F7_Å": 2.44, "bonded": "Rh to 3 Rh; Cl to 1 Rh; P to 3 Rh"}, "top": {"eV_against_the_top_on_the_structures_mesh": 0.0, "parting_Rh1–F7_Å": 2.42, "bonded": "Rh to 3 Rh; Cl to 1 Rh; P to 2 Rh"}, "after": {"eV_against_the_top_on_the_structures_mesh": -0.12, "parting_Rh1–F7_Å": 2.71, "bonded": "Rh to 3 Rh; Cl to 1 Rh; P to 3 Rh"}}, "at_the_top": {"bonds_to_the_slab_Å": {"Rh1–Rh(s)": [2.5, 2.6, 2.66], "Cl2–Rh(s)": [2.41], "P8–Rh(s)": [2.29, 2.4]}, "own_bonds_Å": {"Rh1–Cl2": 2.47, "Rh1–P4": 2.13, "F3–P4": 1.61, "P4–F5": 1.6, "P4–F6": 1.6, "F7–P8": 1.64, "P8–F9": 1.64, "P8–F10": 1.62}, "bader_charge_e": -0.59, "bader_charges_e": {"Rh1": 0.17, "Cl2": -0.45, "F3": -0.81, "P4": 2.33, "F5": -0.79, "F6": -0.81, "F7": -0.79, "P8": 2.16, "F9": -0.79, "F10": -0.8}, "work_function_eV": {"the_layer_alone": 3.68, "with_it": 4.58}, "wavenumbers_cm-1": "45i 27 48 59 65 78 80 96 108 143 161 181 192 195 197 210 219 272 327 345 350 368 491 495 626 653 711 742 753 788", "to_the_nearest_spectators_Å": ["F10–H(l) 2.18", "F6–H(l) 2.38", "F3–H(l) 2.48"], "structure_Å": "Rh1 0.00 0.00 1.85; Cl2 -2.06 1.29 2.27; F3 -1.15 -2.69 3.31; P4 0.02 -1.60 3.26; F5 -0.01 -1.26 4.82; F6 1.22 -2.66 3.36; F7 1.36 1.75 2.84; P8 2.10 2.86 1.89; F9 1.42 4.06 2.78; F10 3.42 2.90 2.82; Rh(s) -1.14 -0.83 -0.22; Rh(s) 1.59 -0.77 -0.14; Rh(s) 0.22 1.56 -0.22; Rh(s) -2.41 1.49 -0.11; Rh(s) 1.59 3.85 -0.11; Rh(s) 2.84 1.57 0.01; H(l) 5.48 3.17 2.17; H(l) 0.44 -4.54 2.13; H(l) -2.42 -4.48 2.15"}}, "doubts": ["Some of these results are doubtful; see the notes after them."], "notes_on_the_results": {"doubts": ["On PET-MAD 12 of 64 starts of RhCl(PF3)2* on the clean face broke up, so it may split as it lands. Its state is only the lowest that stayed whole."]}, "run_times": ["a search for a fragment's layers with the learned potential PET-MAD (162 atoms): 2,649 s on 16 vCPUs (AMD EPYC).", "anneals by molecular dynamics, and relaxations with a learned potential, and not DFT (118 atoms): 111 s on one shared H100.", "relaxations with a learned potential, and not DFT (118 atoms): 1 s on one shared H100.", "rev-vdW-DF2 relaxation of a slab in our DFT code, 4 runs (118 atoms): 83 to 121 s each on 16 vCPUs (AMD EPYC).", "rev-vdW-DF2 single point on a slab in our DFT code, with a search for lower electronic states, 4 runs (118 to 128 atoms): 56 to 1,176 s each on 16 vCPUs (AMD EPYC).", "a search for a fragment's poses with the learned potential PET-MAD (110 atoms): 782 s on 16 vCPUs (AMD EPYC).", "a search for a step's saddles with the learned potential PET-MAD, 2 runs (110 to 128 atoms): 2,114 to 3,368 s each on 16 vCPUs (AMD EPYC).", "a search for a fragment's poses among spectators with the learned potential PET-MAD (128 atoms): 1,999 s on 16 vCPUs (Intel Xeon).", "rev-vdW-DF2 search for a saddle and its ends in our DFT code, with the learned potential PET-MAD choosing the steps, 4 runs (128 atoms): 571 to 10,355 s each on 16 vCPUs (AMD EPYC, Intel Xeon).", "r²SCAN+rVV10 single point on a slab in our DFT code, with a search for lower electronic states, 2 runs (118 to 128 atoms): 341 to 508 s each on 16 vCPUs (AMD EPYC).", "optB88-vdW single point on a slab in our DFT code, with a search for lower electronic states, 2 runs (118 to 128 atoms): 131 to 171 s each on 16 vCPUs (AMD EPYC, Intel Xeon).", "RPBE single point on a slab in our DFT code, with a search for lower electronic states, 2 runs (118 to 128 atoms): 106 to 272 s each on 16 vCPUs (AMD EPYC, Intel Xeon).", "rev-vdW-DF2 force constants of an adsorbate by finite differences in our DFT code, 2 runs (128 atoms): 2,035 to 2,781 s each on 16 vCPUs (Intel Xeon)."]}